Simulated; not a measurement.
{"formula": "SrCa3U2N6", "space_group": "C2/m", "property": "refractive index and optical absorption", "method": {"name": "r²SCAN by independent particles, moved to HSE06's gap, without excitons, local fields, phonons or spin–orbit coupling", "program": "dft", "known_error": "We have no test on magnets, and in our tests on 54 other crystals with direct gaps over 1.2 eV, it missed the refractive index measured below the gap by 3% on average."}, "notes": ["Spin–orbit coupling, which is left out, splits a partly filled f shell, and may change the gap and this spectrum markedly.", "The onsets share the error of HSE06's gap. We have no test on such magnets, and in our tests on four magnetic dioxides of actinides HSE06 missed the measured gap by 0.3 eV on average.", "The remaining notes are on the crystal's structure and ground state.", "A partly filled 5f shell has several states in r²SCAN, and a calculation can end in one that is up to 0.1 eV per atom above the lowest, with another gap and another ranking of the magnetic orders. In our tests against measurement, r²SCAN bound U₂N₃ too strongly, by 0.12 to 0.15 eV per atom, though it had UN's formation energy right.", "The ground state's moments on uranium are the spins alone, without the orbital moments that spin–orbit coupling brings. The real moments on uranium, and their order, may be quite different, or they may vanish.", "r²SCAN puts the filled 5f levels of uranium too high and the empty ones too low, so the real gap may be much wider than r²SCAN's.", "With spin–orbit coupling a gap in r²SCAN is usually too narrow, so it needn't be nearer the real one than the gap without.", "r²SCAN can choose the wrong magnetic order, or give one to a crystal that really has none."], "caution": "Some of these results are doubtful; see the notes after them.", "values": {"refractive_index_at_long_wavelengths": 2.44, "electronic_permittivity": 5.94, "refractive_index_at_589_nm": 2.6, "refractive_index_at_589_nm_by_polarisation": {"at 8° from c": 2.46, "at 3° from b": 2.6, "nearly perpendicular to the bc plane": 2.73}, "birefringence_at_long_wavelengths": 0.218, "birefringence_at_589_nm": 0.265, "abbe_number": null, "onset_of_direct_absorption_at_1_per_μm_eV": 2.35, "onset_above_band_gap_eV": 0.14, "onset_of_direct_absorption_at_10_per_μm_eV": 3.93, "direct_absorption_at_589_nm_per_μm": 0, "efficiency_of_an_ideal_solar_cell_0.5_μm_thick_by_direct_absorption_percent": 14.2}, "structure": {"cell": {"a": 15.213, "b": 3.569, "c": 7.072, "beta": 102.5}, "sites": [["Sr", "2a", 0, 0, 0], ["Ca", "2c", 0, 0, 0.5], ["Ca", "4i", 0.3324, 0, 0.1643], ["U", "4i", 0.334, 0, 0.6693], ["N", "4i", 0.1728, 0, 0.1201], ["N", "4i", 0.1808, 0, 0.5703], ["N", "4i", 0.4751, 0, 0.7238]], "relaxed_in": "r²SCAN", "starting_structure": "a calculated one from the Alexandria database"}, "ground_state": {"method": "r²SCAN", "program": "dft", "energy_above_hull_meV_per_atom": 64, "magnetic_order": "antiferromagnetic"}, "notes_on_the_results": {"notes": ["Every transition is moved up by 1.50 eV, which makes the least direct gap 2.26 eV, as in HSE06. The band gap in HSE06 is 2.22 eV, and without phonons nothing is absorbed between the two.", "The transition across r²SCAN's least direct gap is weak: its Kane energy 2|p|²/m is 0.04 eV, as a mean over polarisations. No transition at that point up to 3.0 eV higher has a mean Kane energy of 1 eV.", "Some polarisation reaches 1 per μm at 2.27 eV, and at 2.60 eV all of them do, a spread of 0.32 eV. The first polarisation lies nearly perpendicular to the bc plane and the last at 50° from b, 67° apart.", "Up to 9 eV, the mean ε₂, smoothed by 0.1 eV, has peaks of 1.3 at 2.8 eV and 7.3 at 6.2 eV.", "The mean index rises by 0.1901 from 656 to 486 nm, for an Abbe number of 8.4, which doesn't count, since the crystal absorbs at or near those wavelengths.", "Sunlight (AM1.5G) offers 10.4 mA/cm² above the band gap of 2.22 eV, of which a film 500 nm thick on a mirror, with no reflection at its front, absorbs 8.1. With only the radiative loss of a perfect absorber with that gap, a film's efficiency would be 14.2%. That is as uncertain as the absorption near the edge.", "The shift exceeds the gap that it corrects, so the strength of the absorption near the edge is uncertain. Where that absorption is strong, the index is uncertain too, even at long wavelengths. In a magnet one shift for all transitions is crude, and those within an ion's own shell, which colour many such crystals, are missing. With uranium, spin–orbit coupling could lower the edge by anything from almost nothing to about 1.2 eV, and no value from this spectrum is corrected for that. If p, d or f levels of uranium form a band edge, spin–orbit coupling mixes them, which can brighten a weak or forbidden transition, though not one that parity forbids, and can shrink the spread between polarisations. r²SCAN misplaces the f levels of uranium, so the transitions from or to them are unreliable."]}, "run_times": {"this_property": ["HSE06 single point with band energies, 2 runs (24 atoms, 18 k-points, bands at 6 k-points, spin-polarised): 8.8 to 11 min each on 16 vCPUs (Intel Xeon).", "PBEsol+U single point, 2 runs (24 atoms, 8 k-points, spin-polarised): 26 to 34 s each on 4 vCPUs (Intel Xeon).", "PBEsol+U search for the lowest filling of the orbitals (24 atoms, 8 k-points, spin-polarised, light settings): 30 s on 4 vCPUs (Intel Xeon).", "r²SCAN single point with independent-particle optics, 2 runs (24 atoms, 120 k-points, spin-polarised): 2.4 min (1 k-point for the optics, 120 empty bands) and 2.4 h (166 empty bands, k·p interpolation between the k-points) on 16 vCPUs (Intel Xeon).", "Together these used 45 vCPU-hours."]}}